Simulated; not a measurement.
{"formula": "Ca3CoN3", "space_group": "P6_3/m", "property": "refractive index and optical absorption", "method": {"name": "r²SCAN by independent particles, moved to HSE06's gap, without excitons, local fields, phonons or spin–orbit coupling", "program": "dft", "known_error": "We have no test on magnets, and in our tests on 54 other crystals with direct gaps over 1.2 eV, it missed the refractive index measured below the gap by 3% on average."}, "notes": ["HSE06 can open a false gap in a magnetic chalcogenide, pnictide or intermetallic compound of V, Cr, Fe, Co or Ni that is really a metal, or make a real gap far too wide: in one of our tests three times the measured one.", "The onsets share the error of HSE06's gap. In our tests on 44 magnetic insulators of 3d metals, HSE06 missed the measured gap, mostly an edge of absorption, by 0.7 eV on average, and was usually too wide.", "The remaining notes are on the crystal's structure and ground state.", "r²SCAN can choose the wrong magnetic order, or give one to a crystal that really has none."], "caution": "Some of these results are doubtful; see the notes after them.", "values": {"refractive_index_at_long_wavelengths": 2.52, "electronic_permittivity": 6.34, "refractive_index_at_589_nm": 3.22, "refractive_index_at_589_nm_by_polarisation": {"across c": 3.52, "along c": 2.52}, "birefringence_at_long_wavelengths": 0.42, "birefringence_at_589_nm": 1.125, "abbe_number": null, "onset_of_direct_absorption_at_1_per_μm_eV": 2.12, "onset_above_band_gap_eV": 0.07, "onset_of_direct_absorption_at_10_per_μm_eV": 2.19, "direct_absorption_at_589_nm_per_μm": 0, "efficiency_of_an_ideal_solar_cell_0.5_μm_thick_by_direct_absorption_percent": 19.4}, "structure": {"cell": {"a": 7.178, "c": 4.942}, "sites": [["Ca", "6h", 0.3609, 0.0762, 0.25], ["Co", "2c", "1/3", "2/3", 0.25], ["N", "6h", 0.097, 0.6971, 0.25]], "relaxed_in": "r²SCAN", "starting_structure": "a calculated one from the Materials Project"}, "ground_state": {"method": "r²SCAN", "program": "dft", "energy_above_hull_meV_per_atom": 0, "magnetic_order": "antiferromagnetic", "kind_of_order_is_decided_in_this_method": false}, "notes_on_the_results": {"notes": ["Every transition is moved up by 1.21 eV, which makes the least direct gap 2.11 eV, as in HSE06. The band gap in HSE06 is 2.05 eV, and without phonons nothing is absorbed between the two.", "The transition across r²SCAN's least direct gap is forbidden or nearly so: its Kane energy 2|p|²/m is under 0.01 eV. No transition at that point up to 3.0 eV higher has a mean Kane energy of 1 eV. But absorption is strong just above that gap, so the transition across the least direct gap doesn't describe the edge.", "The polarisations' onsets lie close together: their spread, from where one reaches 1 per μm to where all do, is 0.08 eV.", "Up to 9 eV, the mean ε₂, smoothed by 0.1 eV, has 5 peaks, of which the lowest in energy and the most prominent are 4.3 at 2.4 eV, 5.7 at 3.5 eV, 7.6 at 4.1 eV and 5.6 at 6.6 eV.", "The mean index doesn't rise from 656 nm to 486, where it is 2.87 and 2.70, so it has no Abbe number.", "Sunlight (AM1.5G) offers 13.5 mA/cm² above the band gap of 2.05 eV, of which a film 500 nm thick on a mirror, with no reflection at its front, absorbs 12.1 by direct transitions. With only the radiative loss of a perfect absorber with that gap, a film's efficiency would be 19.4%. That is as uncertain as the absorption near the edge.", "The shift exceeds the gap that it corrects, so the strength of the absorption near the edge is uncertain. Where that absorption is strong, the index is uncertain too, even at long wavelengths. In a magnet one shift for all transitions is crude, and those within an ion's own shell, which colour many such crystals, are missing. Its magnetic order, with its orbitals, has less symmetry than the given structure, and so adds to any difference between polarisations. Domains, or warmth, would average that part out.", "The order of its spins splits polarisations that the given structure makes alike, so the spread of the onsets is unsure, and the birefringence may owe something to that order.", "The remaining notes are on the crystal's structure and ground state.", "Learned potentials relaxed some other structures of this formula and put them higher, and DFT didn't calculate them, so one may still be lower.", "The magnetic order is undecided, since the states that were compared may fill their orbitals differently.", "Without a U, the gap in r²SCAN of a compound with moments on an open d shell can be several times too narrow."]}, "run_times": {"this_property": ["HSE06 single point with band energies (28 atoms, 3×3×3 k-mesh, bands at 11 k-points, spin-polarised): 1.8 min on 32 vCPUs (AMD EPYC).", "r²SCAN single point with independent-particle optics (28 atoms, 100 k-points, 50-point k-mesh for the optics, 295 bands, k·p interpolation between the k-points, spin-polarised): 2.6 min on 16 vCPUs (AMD EPYC).", "r²SCAN single point with independent-particle optics (28 atoms, 100 k-points, 1 k-point for the optics, 117 empty bands, spin-polarised): 68 s on 16 vCPUs (AMD EPYC).", "Together these used 1.9 vCPU-hours."]}}